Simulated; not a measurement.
{"material": "amorphous SiO₂/largely crystalline HfO₂ with an oxide layer of 75% Ge and 25% Pr", "family": "dipole layers between amorphous silica and largely crystalline hafnia", "design": {"dopant": "Ge", "codopant": "Pr", "share": 25}, "added_cations_1e14_per_cm2": {"Ge": 5.44, "Pr": 1.81}, "method": "Learned potentials made this structure. NEP89 quenched the two films, and PET-MAD relaxed them, and then, with every mass set to 25 u, melted the middle of the stack at 5000 K, held it at 3200 K for 4.5 ps, cooled it to 1400 K in 9 ps and then to 100 K, and relaxed it. r²SCAN in our DFT code at 500 eV (PAW, Γ point, dipole correction) then relaxed it for up to 12 steps, towards 0.12 eV/Å. Atoms tagged 0 stayed where the potentials put them, and those tagged 2 moved as one body. The undoped stacks' and crystalline oxides' values were calculated beforehand in our DFT code, with the same PAW files. A threshold shift is the vacuum step of a blank, which is the same stack with a layer of HfO₂, less this stack's. The learned potential is poor for open 4f shells, so it melted La in place of Pr, and only the DFT relaxation tells the two apart. There Pr is trivalent, with its 4f electrons held in the core, so their levels are left out of the gap.", "check_against_measurements": "This method missed its check: for six elements, differences between mean shifts were 0.32 V off, where 0.25 was allowed and predicting no change gives 0.44. That supports a large change's direction, and not its size. The other quantities are unchecked. No measured shift was compared for Ge. No measured shift was compared for Pr.", "limits": "There is no silicon channel, gate metal or fixed charge, and the layer was put at the interface by hand. The potentials have no explicit long-range electrostatics. PET-MAD's energies favour large dipoles more than r²SCAN's do, so it probably exaggerates differences between layers. The slab's free faces can set its gap. The melt's height is fixed by an assumed volume for each oxide, which the added thickness mostly repeats.", "note": "This is one small glass. Its step scatters from glass to glass by 0.6 to 1.2 V, depending on the layer, so only the mean of many is a prediction. A state's shares are as our DFT code divides it among the atoms, and another division would give other shares.", "caution": "Some of these results are doubtful; see the notes after them.", "zero_of_the_shifts": "The blank only adds HfO₂ to HfO₂, which should shift nothing, yet its vacuum step lies 0.26 ± 0.05 V from that of the stack with no layer, for an unknown cause. So the zero of these shifts is unsure by about that much, and those from the blank were mostly more negative than the measured ones. This layer's mean shift is negative from the blank and positive from the stack with no layer, so the calculation doesn't show which way it moves a threshold.", "threshold_shift_of_all_cells_V": {"mean": -0.194, "standard_error": 0.071, "cells": 126, "mean_from_the_stack_with_no_layer": 0.079}, "r2SCAN": {"vacuum_step_hafnia_less_silica_eV": -0.517, "slab_gap_eV": 3.418, "highest_filled_state_shares": {"O": 0.96, "Si": 0.0, "Hf": 0.04, "Ge": 0.0, "Pr": 0.0}, "lowest_empty_state_shares": {"O": 0.52, "Si": 0.01, "Hf": 0.21, "Ge": 0.24, "Pr": 0.02}, "threshold_shift_V": -0.773, "largest_force_left_eV_per_angstrom": 0.055, "dopants": {"Ge": {"effective_coordination_number": 4.33, "oxygen_bond_angstrom": 1.788, "share_of_its_oxygens_on_Si": 0.38, "share_of_its_oxygens_on_Hf": 0.54}, "Pr": {"effective_coordination_number": 6.01, "oxygen_bond_angstrom": 2.422, "share_of_its_oxygens_on_Si": 0.14, "share_of_its_oxygens_on_Hf": 0.71}}, "Si_O_Si_bridges": 41, "oxygens_on_one_Si": 14, "O_O_bonds": 0}, "structure_from_the_learned_potentials": {"cell_angstrom": [10.5, 10.5, 29.0], "elements": "O O O Si O Si Si Si Si O O O Si O O Si O O Si O Si O O Si O Si O Si O Si O O O O O Si O O Si O Si O O O O O O Si O O O O O O O Si O Si Si Si Si O Si O O O O O Si O O O O Hf O Hf Hf O O O O O O O O O Hf Hf O O O Hf O Hf O O O O Hf O Hf O O O Hf O Hf Hf O O O O Hf Hf Hf O Hf Hf O Hf O O O Hf Hf Hf O O O Hf O Hf O O O O O O O O Hf O O O O Ge Ge O Pr Pr Ge O O O O O O O O O Ge O Ge O O O Ge", "tags": "10100111100101111100001100001000111111010101001000010001111010110101010022122122122221112121112222212211211121221221111211112212122111212111122211111111111111111111111", "positions_angstrom": [[3.165, 5.698, 9.717], [8.64, 5.703, 7.506], [2.221, 9.783, 9.076], [5.654, 4.928, 6.696], [6.681, 10.021, 8.805], [5.348, 0.328, 8.519], [3.15, 4.278, 15.266], [3.985, 6.774, 10.562], [1.836, 4.942, 9.204], [6.353, 4.644, 8.142], [8.553, 8.902, 7.387], [0.758, 2.427, 12.239], [1.719, 0.686, 8.487], [9.532, 0.532, 12.514], [7.867, 6.268, 11.845], [9.698, 9.894, 11.367], [4.658, 0.743, 9.907], [0.767, 9.42, 11.332], [2.967, 1.622, 5.918], [2.766, 3.223, 5.606], [8.082, 9.222, 8.885], [2.188, 3.916, 7.975], [8.123, 7.773, 9.679], [1.76, 2.542, 10.993], [8.873, 7.211, 5.358], [7.969, 4.474, 8.352], [9.904, 9.843, 5.346], [2.728, 4.519, 6.56], [2.434, 2.876, 14.925], [0.227, 0.651, 5.887], [0.451, 7.987, 6.728], [4.494, 1.259, 5.424], [8.6, 2.941, 12.61], [9.107, 10.147, 9.85], [7.904, 4.622, 9.969], [3.428, 8.83, 8.604], [1.34, 1.585, 9.76], [5.139, 6.866, 13.438], [8.563, 2.838, 5.964], [3.265, 2.177, 11.508], [8.208, 5.837, 5.935], [5.889, 1.472, 12.118], [2.876, 1.287, 7.512], [10.116, 2.242, 14.595], [8.455, 3.114, 7.578], [5.592, 3.574, 5.83], [9.66, 9.976, 19.333], [9.53, 8.482, 6.174], [0.432, 0.506, 7.503], [6.58, 5.996, 5.888], [1.726, 0.815, 5.225], [5.472, 6.136, 10.721], [4.114, 5.325, 6.821], [0.811, 6.047, 8.514], [7.326, 1.817, 5.549], [8.812, 7.336, 11.115], [4.27, 8.187, 9.826], [4.436, 1.011, 11.496], [5.531, 5.89, 14.673], [1.43, 6.865, 7.262], [9.912, 2.032, 12.991], [1.761, 5.754, 6.111], [6.828, 5.295, 11.078], [4.629, 4.515, 14.621], [8.563, 4.352, 5.279], [6.239, 4.166, 12.059], [5.712, 1.647, 7.663], [4.452, 9.714, 7.725], [5.797, 2.002, 6.092], [8.81, 8.692, 12.006], [2.737, 7.598, 7.892], [9.898, 2.016, 5.583], [8.196, 3.118, 21.961], [9.669, 10.117, 23.346], [8.47, 8.52, 15.983], [9.671, 3.117, 23.346], [1.832, 8.367, 22.243], [3.406, 4.356, 16.908], [0.465, 4.865, 23.713], [2.945, 6.617, 21.958], [2.246, 5.515, 14.805], [5.666, 6.619, 21.764], [8.524, 1.368, 23.774], [3.273, 4.867, 23.772], [8.194, 6.62, 21.962], [5.072, 1.092, 16.257], [6.657, 3.547, 18.815], [1.381, 7.185, 15.364], [0.464, 8.368, 23.716], [7.087, 5.623, 14.845], [5.665, 10.117, 21.765], [5.742, 10.156, 19.511], [0.085, 6.424, 18.688], [9.792, 10.123, 15.666], [0.418, 3.116, 21.758], [5.713, 1.367, 23.721], [2.947, 3.117, 21.958], [8.524, 8.369, 23.775], [4.419, 3.116, 23.348], [6.938, 1.335, 19.944], [7.082, 1.368, 22.25], [3.272, 1.368, 23.771], [4.807, 3.1, 19.08], [0.358, 8.551, 16.625], [7.084, 4.868, 22.248], [5.018, 8.876, 18.005], [6.165, 6.648, 19.481], [6.552, 8.756, 16.619], [0.416, 10.116, 21.759], [2.279, 1.736, 17.363], [0.416, 6.618, 21.759], [8.525, 4.87, 23.773], [9.285, 7.095, 17.226], [7.08, 8.368, 22.251], [1.834, 4.865, 22.243], [7.4, 2.452, 17.165], [10.307, 4.258, 18.581], [4.287, 8.638, 13.595], [1.715, 4.643, 19.686], [4.416, 10.117, 23.349], [3.97, 0.541, 19.153], [7.112, 5.01, 20.131], [8.73, 5.035, 17.639], [3.07, 2.276, 19.052], [1.833, 1.368, 22.242], [9.67, 6.618, 23.346], [5.866, 5.16, 17.893], [5.714, 4.866, 23.718], [1.23, 0.4, 15.375], [4.417, 6.616, 23.348], [5.668, 3.116, 21.764], [1.98, 6.641, 19.265], [1.7, 8.605, 19.99], [7.857, 0.347, 15.267], [3.272, 8.367, 23.77], [7.35, 7.329, 17.93], [0.464, 1.368, 23.714], [4.128, 6.408, 19.167], [4.056, 10.18, 12.318], [0.717, 7.76, 13.577], [8.584, 1.022, 18.596], [2.944, 10.117, 21.959], [8.193, 10.118, 21.962], [5.712, 8.367, 23.723], [9.856, 0.898, 17.09], [1.125, 7.781, 11.914], [1.157, 2.11, 15.906], [0.358, 3.453, 16.863], [3.373, 10.153, 16.656], [8.742, 4.232, 15.413], [6.666, 1.486, 15.81], [10.105, 6.158, 15.693], [9.047, 2.883, 19.235], [1.423, 4.05, 10.47], [10.388, 6.836, 11.043], [2.867, 8.57, 14.916], [6.687, 8.458, 20.19], [6.76, 2.759, 14.549], [5.007, 6.753, 16.049], [2.899, 7.306, 11.79], [0.716, 10.092, 19.986], [1.527, 1.163, 20.058], [6.841, 2.736, 12.802], [7.126, 10.263, 17.913], [2.518, 6.827, 17.339], [5.47, 9.252, 15.002], [4.212, 5.856, 17.394]]}, "structure_after_r2SCAN": {"cell_angstrom": [10.5, 10.5, 29.0], "elements": "O O O Si O Si Si Si Si O O O Si O O Si O O Si O Si O O Si O Si O Si O Si O O O O O Si O O Si O Si O O O O O O Si O O O O O O O Si O Si Si Si Si O Si O O O O O Si O O O O Hf O Hf Hf O O O O O O O O O Hf Hf O O O Hf O Hf O O O O Hf O Hf O O O Hf O Hf Hf O O O O Hf Hf Hf O Hf Hf O Hf O O O Hf Hf Hf O O O Hf O Hf O O O O O O O O Hf O O O O Ge Ge O Pr Pr Ge O O O O O O O O O Ge O Ge O O O Ge", "tags": "10100111100101111100001100001000111111010101001000010001111010110101010022122122122221112121112222212211211121221221111211112212122111212111122211111111111111111111111", "positions_angstrom": [[3.164, 5.668, 9.704], [8.64, 5.703, 7.506], [2.217, 9.785, 9.081], [5.654, 4.928, 6.696], [6.681, 10.021, 8.805], [5.344, 0.323, 8.514], [2.948, 4.199, 15.206], [3.963, 6.76, 10.549], [1.822, 4.933, 9.204], [6.353, 4.644, 8.142], [8.553, 8.902, 7.387], [0.639, 2.341, 12.147], [1.719, 0.686, 8.487], [9.481, 0.42, 12.674], [7.815, 6.238, 11.83], [9.64, 9.858, 11.422], [4.616, 0.75, 9.876], [0.709, 9.406, 11.351], [2.967, 1.622, 5.918], [2.766, 3.223, 5.606], [8.082, 9.222, 8.885], [2.188, 3.916, 7.975], [8.06, 7.772, 9.662], [1.696, 2.533, 10.971], [8.873, 7.211, 5.358], [7.969, 4.474, 8.352], [9.904, 9.843, 5.346], [2.728, 4.519, 6.56], [2.169, 2.848, 14.858], [0.227, 0.651, 5.887], [0.451, 7.987, 6.728], [4.494, 1.259, 5.424], [8.472, 2.746, 12.259], [9.068, 10.142, 9.899], [7.91, 4.621, 9.958], [3.425, 8.831, 8.608], [1.299, 1.604, 9.717], [4.965, 6.806, 13.333], [8.563, 2.838, 5.964], [3.19, 2.157, 11.489], [8.208, 5.837, 5.935], [5.76, 1.397, 12.136], [2.876, 1.287, 7.512], [9.895, 2.471, 14.452], [8.455, 3.114, 7.578], [5.592, 3.574, 5.83], [9.702, 10.372, 19.073], [9.53, 8.482, 6.174], [0.432, 0.506, 7.503], [6.58, 5.996, 5.888], [1.726, 0.815, 5.225], [5.464, 6.146, 10.655], [4.114, 5.325, 6.821], [0.811, 6.047, 8.514], [7.326, 1.817, 5.549], [8.75, 7.308, 11.084], [4.252, 8.181, 9.829], [4.33, 0.968, 11.462], [5.296, 5.819, 14.594], [1.43, 6.865, 7.262], [9.782, 2.022, 12.902], [1.761, 5.754, 6.111], [6.789, 5.279, 11.032], [4.432, 4.4, 14.545], [8.563, 4.352, 5.279], [6.144, 4.116, 11.933], [5.712, 1.647, 7.663], [4.45, 9.706, 7.721], [5.797, 2.002, 6.092], [8.745, 8.641, 12.008], [2.737, 7.598, 7.892], [9.898, 2.016, 5.583], [8.153, 3.51, 21.741], [9.626, 10.508, 23.126], [8.32, 8.509, 15.615], [9.628, 3.509, 23.126], [1.789, 8.758, 22.023], [3.202, 4.266, 16.894], [0.422, 5.257, 23.493], [2.902, 7.008, 21.738], [2.102, 5.478, 14.751], [5.623, 7.01, 21.544], [8.481, 1.76, 23.554], [3.23, 5.259, 23.552], [8.151, 7.012, 21.742], [4.861, 1.341, 16.171], [6.536, 3.772, 18.818], [1.236, 7.149, 15.277], [0.422, 8.759, 23.496], [6.851, 5.591, 14.79], [5.622, 10.509, 21.545], [5.664, 10.454, 19.312], [-0.076, 6.704, 18.529], [9.65, 10.115, 15.381], [0.376, 3.508, 21.538], [5.67, 1.758, 23.501], [2.904, 3.509, 21.738], [8.482, 8.761, 23.555], [4.376, 3.508, 23.128], [6.865, 1.666, 19.727], [7.04, 1.76, 22.03], [3.229, 1.76, 23.551], [4.691, 3.26, 18.995], [0.168, 8.663, 16.433], [7.041, 5.26, 22.028], [4.987, 9.07, 17.82], [5.981, 6.989, 19.246], [6.551, 9.117, 16.4], [0.373, 10.508, 21.539], [1.985, 1.521, 17.121], [0.374, 7.009, 21.539], [8.483, 5.261, 23.553], [9.1, 7.215, 17.052], [7.038, 8.76, 22.031], [1.791, 5.257, 22.023], [7.259, 2.696, 17.032], [10.226, 4.503, 18.512], [4.115, 8.584, 13.509], [1.565, 5.022, 19.625], [4.373, 10.508, 23.129], [3.854, 0.704, 18.831], [6.998, 5.391, 19.93], [8.588, 5.21, 17.575], [3.005, 2.436, 18.575], [1.79, 1.759, 22.022], [9.627, 7.009, 23.126], [5.67, 5.32, 17.793], [5.671, 5.258, 23.498], [0.955, 0.421, 14.995], [4.374, 7.007, 23.128], [5.626, 3.508, 21.544], [1.799, 6.95, 19.15], [1.662, 8.984, 19.77], [7.498, 0.32, 15.308], [3.229, 8.759, 23.55], [7.206, 7.592, 17.708], [0.422, 1.76, 23.494], [3.939, 6.651, 18.998], [3.914, 10.117, 12.215], [0.545, 7.604, 13.461], [8.542, 1.33, 18.346], [2.901, 10.509, 21.738], [8.15, 10.51, 21.742], [5.67, 8.759, 23.503], [9.695, 1.103, 16.7], [1.049, 7.735, 11.843], [0.835, 2.064, 15.801], [0.268, 3.546, 16.875], [3.28, 10.148, 16.455], [8.576, 4.309, 15.42], [6.468, 1.683, 15.746], [9.955, 6.196, 15.582], [8.978, 3.109, 19.119], [1.386, 4.053, 10.471], [10.318, 6.831, 10.925], [2.638, 8.586, 14.746], [6.597, 8.777, 19.978], [6.789, 2.801, 14.399], [4.626, 6.674, 15.863], [2.818, 7.287, 11.726], [0.737, 10.497, 19.766], [1.523, 1.587, 19.838], [6.761, 2.689, 12.663], [7.085, 10.514, 17.814], [2.302, 6.844, 17.195], [5.175, 9.352, 14.94], [3.991, 5.871, 17.313]]}, "notes_on_the_results": {"known_limit": "Where our DFT code holds a lanthanide's 4f shell in the core, it uses pslibrary's PAW files with an added f projector. That projector was set by agreement with VASP, so a repeat in VASP isn't wholly independent. "}, "run_times": ["melt and quench of 2 cells with the learned potential PET-MAD, 64 runs (167 atoms): 2,354 to 7,652 s each on 4 vCPUs (AMD EPYC, Intel Xeon).", "r²SCAN relaxation in our DFT code, 128 runs (167 atoms): 115 to 1,089 s each on 16 vCPUs (AMD EPYC, Intel Xeon).", "HSE06 single point in our DFT code, 4 runs (167 atoms): 449 to 905 s each on 16 vCPUs (AMD EPYC, Intel Xeon)."]}